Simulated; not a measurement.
{"material": "amorphous SiO₂/largely crystalline HfO₂ with an oxide layer of 75% Dy and 25% Sm", "family": "dipole layers between amorphous silica and largely crystalline hafnia", "design": {"dopant": "Dy", "codopant": "Sm", "share": 25}, "added_cations_1e14_per_cm2": {"Dy": 5.44, "Sm": 1.81}, "method": "Learned potentials made this structure. NEP89 quenched the two films, and PET-MAD relaxed them, and then, with every mass set to 25 u, melted the middle of the stack at 5000 K, held it at 3200 K for 4.5 ps, cooled it to 1400 K in 9 ps and then to 100 K, and relaxed it. r²SCAN in our DFT code at 500 eV (PAW, Γ point, dipole correction) then relaxed it for up to 12 steps, towards 0.12 eV/Å. Atoms tagged 0 stayed where the potentials put them, and those tagged 2 moved as one body. The undoped stacks' and crystalline oxides' values were calculated beforehand in our DFT code, with the same PAW files. A threshold shift is the vacuum step of a blank, which is the same stack with a layer of HfO₂, less this stack's. The learned potential is poor for open 4f shells, so it melted Y in place of Dy, and only the DFT relaxation tells the two apart. There Dy is trivalent, with its 4f electrons held in the core, so their levels are left out of the gap. The learned potential is poor for open 4f shells, so it melted Y in place of Sm, and only the DFT relaxation tells the two apart. There Sm is trivalent, with its 4f electrons held in the core, so their levels are left out of the gap.", "check_against_measurements": "This method missed its check: for six elements, differences between mean shifts were 0.32 V off, where 0.25 was allowed and predicting no change gives 0.44. That supports a large change's direction, and not its size. The other quantities are unchecked. Measured with Dy alone, in other stacks: about −0.25 V from a 1 nm cap, of which an unknown share reached the interface (Van Elshocht et al., Journal of Vacuum Science and Technology B 27, 209, 2009). No measured shift was compared for Sm.", "limits": "There is no silicon channel, gate metal or fixed charge, and the layer was put at the interface by hand. The potentials have no explicit long-range electrostatics. PET-MAD's energies favour large dipoles more than r²SCAN's do, so it probably exaggerates differences between layers. The slab's free faces can set its gap. The melt's height is fixed by an assumed volume for each oxide, which the added thickness mostly repeats.", "note": "This is one small glass. Its step scatters from glass to glass by 0.6 to 1.2 V, depending on the layer, so only the mean of many is a prediction. A state's shares are as our DFT code divides it among the atoms, and another division would give other shares.", "caution": "Some of these results are doubtful; see the notes after them.", "zero_of_the_shifts": "The blank only adds HfO₂ to HfO₂, which should shift nothing, yet its vacuum step lies 0.26 ± 0.05 V from that of the stack with no layer, for an unknown cause. So the zero of these shifts is unsure by about that much, and those from the blank were mostly more negative than the measured ones.", "threshold_shift_of_all_cells_V": {"mean": -0.396, "standard_error": 0.062, "cells": 128, "mean_from_the_stack_with_no_layer": -0.131}, "r2SCAN": {"vacuum_step_hafnia_less_silica_eV": -1.031, "slab_gap_eV": 4.204, "highest_filled_state_shares": {"O": 0.94, "Si": 0.0, "Hf": 0.04, "Sm": 0.0, "Dy": 0.01}, "lowest_empty_state_shares": {"O": 0.39, "Si": 0.0, "Hf": 0.61, "Sm": 0.0, "Dy": 0.0}, "threshold_shift_V": -0.338, "largest_force_left_eV_per_angstrom": 0.074, "dopants": {"Dy": {"effective_coordination_number": 5.36, "oxygen_bond_angstrom": 2.273, "share_of_its_oxygens_on_Si": 0.54, "share_of_its_oxygens_on_Hf": 0.5}, "Sm": {"effective_coordination_number": 6.65, "oxygen_bond_angstrom": 2.377, "share_of_its_oxygens_on_Si": 0.36, "share_of_its_oxygens_on_Hf": 0.79}}, "Si_O_Si_bridges": 41, "oxygens_on_one_Si": 14, "O_O_bonds": 0}, "structure_from_the_learned_potentials": {"cell_angstrom": [10.5, 10.5, 29.0], "elements": "O O Si O O O O Si Si O O Si O O O Si O O Si Si Si O O Si O O O Si O O Si Si O O O O O Si Si O O O Si Si O O Si O O Si O O O O O O O O O Si O Si Si O O O O Si Si O O Si Hf O O O Hf Hf O O O Hf O Hf O Hf Hf O O Hf Hf O O O O Hf O O O O Hf Hf O Hf Hf O O O O O O O O O Hf Hf Hf Hf O O O O O Hf O O Hf O O O O Hf O O O Hf Hf O O O Hf O O O Sm O O O O Sm O Dy O O Dy O O Dy O Dy Dy O O Dy", "tags": "10001011101011000110110111110011001110110101000100010101111001010000100011221212111121222222212221121212211211221112122212211111111212221122122111111111111111111111", "positions_angstrom": [[9.963, 2.551, 10.988], [0.514, 7.755, 8.11], [7.578, 5.099, 6.149], [5.448, 2.96, 7.503], [10.367, 10.448, 11.0], [6.96, 9.418, 5.932], [8.956, 8.306, 10.511], [9.963, 2.92, 12.612], [2.544, 0.621, 9.453], [1.35, 4.02, 5.564], [8.642, 9.456, 12.849], [0.034, 3.964, 6.549], [1.25, 1.569, 9.347], [10.243, 10.459, 15.198], [3.249, 5.728, 5.795], [6.077, 6.374, 8.402], [7.47, 6.648, 5.575], [9.79, 6.034, 9.769], [10.323, 1.279, 10.063], [3.808, 7.034, 6.559], [5.899, 4.011, 10.481], [4.739, 2.974, 15.148], [5.039, 7.69, 5.73], [5.517, 10.021, 12.303], [0.453, 7.027, 11.861], [5.441, 0.238, 10.807], [6.64, 2.579, 10.063], [4.242, 3.706, 16.484], [6.71, 7.757, 7.835], [0.316, 5.029, 7.74], [6.628, 0.902, 9.871], [0.989, 0.478, 14.249], [4.504, 6.445, 7.933], [2.979, 3.756, 7.636], [7.804, 5.355, 15.168], [2.667, 0.326, 11.023], [8.419, 6.365, 12.22], [4.164, 3.02, 8.46], [9.435, 6.869, 11.112], [7.895, 0.304, 10.685], [4.05, 3.232, 5.312], [1.89, 6.262, 9.695], [5.555, 2.891, 5.896], [8.94, 9.709, 11.296], [9.461, 0.794, 8.743], [3.743, 1.508, 8.868], [9.966, 0.881, 7.213], [3.983, 9.934, 12.969], [0.534, 10.145, 6.901], [2.902, 4.169, 6.044], [2.411, 9.718, 8.64], [6.116, 5.722, 9.947], [6.595, 4.036, 5.384], [2.862, 3.09, 17.133], [0.008, 2.388, 6.936], [6.004, 8.472, 12.225], [2.735, 8.245, 11.353], [2.844, 5.844, 12.155], [1.391, 9.784, 13.18], [0.559, 6.25, 8.751], [9.084, 4.483, 5.983], [2.601, 9.676, 12.135], [1.488, 8.949, 7.554], [4.428, 3.842, 9.819], [8.576, 0.774, 6.403], [6.12, 1.372, 5.721], [6.996, 5.216, 7.684], [7.029, 0.372, 6.657], [1.962, 6.792, 11.234], [2.605, 8.134, 6.668], [6.599, 0.377, 8.282], [6.583, 7.89, 6.211], [1.964, 1.855, 18.406], [5.619, 0.465, 17.421], [6.657, 5.449, 23.68], [1.738, 0.201, 21.874], [4.832, 3.937, 19.692], [2.849, 8.948, 22.156], [2.962, 7.33, 18.03], [9.514, 3.7, 21.676], [5.359, 3.6, 17.666], [9.093, 5.635, 16.618], [8.525, 3.961, 17.721], [9.493, 3.911, 19.472], [4.214, 1.951, 23.644], [9.557, 8.908, 16.321], [0.262, 0.198, 23.261], [4.268, 0.202, 21.68], [9.463, 1.951, 23.636], [2.852, 1.951, 22.165], [8.098, 5.448, 22.152], [9.461, 5.454, 23.632], [6.658, 8.944, 23.681], [3.122, 0.146, 18.04], [1.405, 1.949, 23.688], [5.513, 0.196, 23.265], [4.265, 3.698, 21.681], [8.205, 8.939, 20.084], [3.102, 1.943, 20.002], [6.984, 3.697, 21.873], [4.569, 7.237, 19.353], [5.512, 7.196, 23.259], [9.595, 7.316, 15.055], [5.512, 3.697, 23.266], [8.1, 1.948, 22.158], [3.175, 5.203, 19.759], [0.561, 0.445, 18.475], [1.735, 3.699, 21.875], [0.841, 8.439, 16.903], [0.199, 8.71, 19.602], [9.512, 7.198, 21.669], [6.985, 0.198, 21.871], [10.39, 5.806, 18.651], [5.536, 7.249, 17.471], [4.622, 0.299, 19.478], [0.26, 3.699, 23.264], [6.409, 9.084, 17.222], [2.848, 5.451, 22.158], [1.404, 5.452, 23.682], [9.516, 0.203, 21.674], [5.723, 5.621, 19.783], [4.263, 7.196, 21.674], [6.657, 1.945, 23.685], [1.85, 9.049, 18.461], [8.658, 1.96, 19.763], [7.311, 2.091, 15.588], [9.391, 10.498, 19.509], [5.629, 9.053, 19.248], [3.175, 8.95, 20.075], [4.907, 9.064, 15.76], [7.612, 9.182, 15.485], [0.26, 7.198, 23.256], [8.367, 10.279, 17.762], [1.731, 7.199, 21.864], [4.215, 8.947, 23.631], [8.098, 8.948, 22.15], [4.25, 7.124, 15.685], [6.141, 0.487, 13.452], [6.982, 7.198, 21.863], [1.406, 8.946, 23.681], [9.258, 7.24, 19.56], [9.464, 8.95, 23.626], [4.213, 5.452, 23.636], [0.818, 3.395, 18.913], [7.627, 7.526, 13.89], [5.737, 1.986, 19.681], [8.403, 2.747, 13.103], [2.582, 7.16, 14.743], [8.368, 5.478, 20.121], [1.879, 5.293, 17.815], [2.31, 0.904, 15.028], [7.141, 2.07, 17.75], [5.495, 6.506, 14.188], [0.179, 4.269, 13.008], [4.465, 0.62, 15.163], [0.424, 5.14, 16.07], [5.876, 4.349, 12.051], [4.931, 6.468, 12.123], [8.536, 7.459, 17.598], [8.276, 0.74, 14.208], [0.845, 6.057, 14.098], [3.762, 5.233, 16.363], [0.143, 1.614, 13.41], [6.765, 3.756, 14.196]]}, "structure_after_r2SCAN": {"cell_angstrom": [10.5, 10.5, 29.0], "elements": "O O Si O O O O Si Si O O Si O O O Si O O Si Si Si O O Si O O O Si O O Si Si O O O O O Si Si O O O Si Si O O Si O O Si O O O O O O O O O Si O Si Si O O O O Si Si O O Si Hf O O O Hf Hf O O O Hf O Hf O Hf Hf O O Hf Hf O O O O Hf O O O O Hf Hf O Hf Hf O O O O O O O O O Hf Hf Hf Hf O O O O O Hf O O Hf O O O O Hf O O O Hf Hf O O O Hf O O O Sm O O O O Sm O Dy O O Dy O O Dy O Dy Dy O O Dy", "tags": "10001011101011000110110111110011001110110101000100010101111001010000100011221212111121222222212221121212211211221112122212211111111212221122122111111111111111111111", "positions_angstrom": [[10.032, 2.546, 10.931], [0.514, 7.755, 8.11], [7.578, 5.099, 6.149], [5.448, 2.96, 7.503], [10.426, 10.414, 10.936], [6.96, 9.418, 5.932], [8.967, 8.287, 10.429], [10.096, 2.913, 12.545], [2.56, 0.615, 9.447], [1.35, 4.02, 5.564], [8.754, 9.409, 12.776], [0.034, 3.964, 6.549], [1.271, 1.553, 9.301], [10.427, 10.484, 15.137], [3.249, 5.728, 5.795], [6.077, 6.374, 8.402], [7.47, 6.648, 5.575], [9.798, 6.0, 9.742], [10.36, 1.263, 10.031], [3.808, 7.034, 6.559], [5.933, 4.009, 10.457], [4.966, 2.886, 14.974], [5.039, 7.69, 5.73], [5.611, 9.971, 12.252], [0.484, 7.077, 11.776], [5.492, 0.228, 10.784], [6.681, 2.581, 10.031], [4.53, 3.624, 16.322], [6.71, 7.757, 7.835], [0.316, 5.029, 7.74], [6.671, 0.907, 9.86], [1.159, 0.493, 14.18], [4.504, 6.445, 7.933], [2.979, 3.756, 7.636], [7.967, 5.316, 15.098], [2.715, 0.331, 11.012], [8.454, 6.291, 12.127], [4.164, 3.02, 8.46], [9.459, 6.863, 11.059], [7.941, 0.302, 10.673], [4.05, 3.232, 5.312], [1.917, 6.265, 9.649], [5.555, 2.891, 5.896], [8.995, 9.683, 11.225], [9.461, 0.794, 8.743], [3.743, 1.508, 8.868], [9.966, 0.881, 7.213], [4.084, 9.906, 12.931], [0.534, 10.145, 6.901], [2.902, 4.169, 6.044], [2.411, 9.718, 8.64], [6.128, 5.715, 9.937], [6.595, 4.036, 5.384], [3.134, 3.027, 16.937], [0.008, 2.388, 6.936], [6.048, 8.415, 12.136], [2.82, 8.234, 11.299], [2.818, 5.848, 12.136], [1.497, 9.753, 13.144], [0.559, 6.25, 8.751], [9.084, 4.483, 5.983], [2.703, 9.658, 12.099], [1.488, 8.949, 7.554], [4.452, 3.833, 9.818], [8.576, 0.774, 6.403], [6.12, 1.372, 5.721], [6.996, 5.216, 7.684], [7.029, 0.372, 6.657], [1.995, 6.811, 11.174], [2.605, 8.134, 6.668], [6.599, 0.377, 8.282], [6.583, 7.89, 6.211], [2.261, 1.794, 18.216], [5.907, 0.4, 17.324], [6.999, 5.39, 23.502], [2.08, 0.142, 21.696], [5.151, 3.878, 19.522], [3.191, 8.889, 21.977], [3.337, 7.324, 17.772], [9.857, 3.64, 21.497], [5.638, 3.478, 17.501], [9.319, 5.577, 16.483], [8.804, 3.879, 17.576], [9.799, 3.852, 19.301], [4.557, 1.892, 23.466], [9.828, 8.848, 16.182], [0.605, 0.139, 23.083], [4.61, 0.143, 21.502], [9.806, 1.892, 23.457], [3.194, 1.892, 21.986], [8.441, 5.389, 21.974], [9.804, 5.395, 23.453], [7.001, 8.885, 23.502], [3.426, 0.097, 17.823], [1.748, 1.89, 23.51], [5.856, 0.136, 23.086], [4.608, 3.639, 21.502], [8.526, 8.885, 19.91], [3.415, 1.882, 19.802], [7.327, 3.638, 21.695], [4.891, 7.158, 19.198], [5.854, 7.137, 23.08], [9.819, 7.262, 14.937], [5.855, 3.638, 23.087], [8.443, 1.889, 21.979], [3.522, 5.2, 19.592], [0.881, 0.372, 18.31], [2.078, 3.64, 21.696], [1.1, 8.334, 16.776], [0.523, 8.648, 19.447], [9.855, 7.139, 21.49], [7.327, 0.138, 21.692], [10.627, 5.748, 18.435], [5.893, 7.178, 17.355], [4.933, 0.257, 19.295], [0.602, 3.64, 23.085], [6.719, 9.025, 17.13], [3.191, 5.392, 21.98], [1.747, 5.392, 23.504], [9.859, 0.144, 21.495], [6.065, 5.541, 19.6], [4.605, 7.137, 21.496], [7.0, 1.886, 23.506], [2.154, 9.009, 18.28], [8.986, 1.904, 19.613], [7.498, 2.062, 15.483], [9.718, 10.443, 19.354], [5.927, 8.996, 19.14], [3.461, 8.877, 19.882], [5.208, 8.997, 15.655], [7.887, 9.212, 15.405], [0.602, 7.139, 23.077], [8.66, 10.259, 17.645], [2.074, 7.14, 21.685], [4.558, 8.888, 23.452], [8.441, 8.889, 21.972], [4.439, 7.109, 15.666], [6.287, 0.394, 13.405], [7.325, 7.139, 21.684], [1.749, 8.887, 23.502], [9.568, 7.197, 19.394], [9.806, 8.89, 23.447], [4.556, 5.392, 23.457], [1.126, 3.335, 18.745], [7.705, 7.483, 13.853], [6.062, 1.929, 19.548], [8.551, 2.703, 13.041], [2.789, 7.103, 14.695], [8.693, 5.427, 19.953], [2.151, 5.241, 17.589], [2.492, 0.882, 14.959], [7.452, 1.993, 17.631], [5.618, 6.413, 14.122], [0.293, 4.28, 12.884], [4.664, 0.556, 15.115], [0.609, 5.044, 15.864], [5.922, 4.328, 12.026], [4.945, 6.43, 12.128], [8.782, 7.438, 17.458], [8.443, 0.698, 14.133], [1.032, 6.044, 13.963], [4.116, 5.162, 16.218], [0.335, 1.628, 13.324], [6.937, 3.734, 14.091]]}, "notes_on_the_results": {"known_limit": "Where our DFT code holds a lanthanide's 4f shell in the core, it uses pslibrary's PAW files with an added f projector. That projector was set by agreement with VASP, so a repeat in VASP isn't wholly independent. "}, "run_times": ["melt and quench of 2 cells with the learned potential PET-MAD, 64 runs (164 atoms): 2,102 to 5,793 s each on 4 vCPUs (AMD EPYC, Intel Xeon).", "r²SCAN relaxation in our DFT code, 128 runs (164 atoms): 162 to 1,256 s each on 16 vCPUs (AMD EPYC, Intel Xeon).", "HSE06 single point in our DFT code, 4 runs (164 atoms): 432 to 1,277 s each on 16 vCPUs (AMD EPYC, Intel Xeon)."]}